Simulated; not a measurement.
{"step": "CH3CH2OH* + F* → CH3CH2O* + HF*", "face": "Pt(111)", "about": "Part of a network of reactions for the thermal atomic layer deposition of Pt on itself. The slab was cut from the crystal at rev-vdW-DF2's lattice (a = 3.954 Å), and is 6.8 Å thick, with its lowest 50% of atoms held. In rev-vdW-DF2's tests of this slab with Cl, CO and an adatom, a finer k-mesh than the energies' moved an energy of adsorption by up to 0.02 eV (1.5%), a wider cell (where the site was the same) by 0.03 eV (1.7%), and more held layers by 0.04 eV (2.7%), where the percentages are of those energies' mean size.", "method": "Plane-wave PAW DFT in our DFT code. rev-vdW-DF2 made the structures and vibrations, from starts that learned potentials proposed, and r²SCAN+rVV10, optB88-vdW and RPBE are single points on those structures. optB88-vdW is close kin to rev-vdW-DF2, so their agreement shows little, and RPBE has no dispersion, so it binds large fragments too weakly. A star marks what is adsorbed. Each fragment is alone in its cell on a clean face, where a film that grows is crowded and rough. Energies are electronic, with no zero-point energy unless they say so. The slab is Pt76, with its lowest 38 atoms held, in a cell of 1.29 nm² by 25 Å, with a dipole correction. Its k-mesh is 2×2 shifted for structures and 3×3 shifted for energies, which are extrapolated from a Gaussian smearing of 0.2 eV. Each energy had a search for lower electronic states. rev-vdW-DF2's also tested for a magnet, and the other methods have spin only where it found one. Wavenumbers are with the slab held still, so by the reduced mass the stretch of a bond to one of its atoms is too low, by up to about half where that atom is much the lighter. Reactants and products are each at their lowest found, and apart, from runs that aren't among those timed here. Atoms count as bonded within 1.22 times the sum of their covalent radii plus 0.1 Å, and hollows of different stacking aren't told apart.", "search": "The learned potential PET-MAD began 18 scans and 40 guesses with the bonds half made, and refined the lowest, which it also tried at 24 other places. Another learned potential climbed from 32 copies of the lowest tops. DFT tried 2 of the lowest paths, and a lower one may exist. Moves between sites and conformers are taken to be faster than the step. One calculator jumped between all these structures, which is the likely cause of any warning on its trajectory's energy.", "known_errors": ["Against 15 barriers of small molecules on Ru, Rh, Ir and NiAl, derived from measurements (three are those of functionals that match molecular beams, one of them RPBE), the mean absolute error was 0.41 eV (46% of the mean size) in rev-vdW-DF2, 0.50 (55%) in r²SCAN+rVV10, 0.35 (39%) in optB88-vdW and 0.16 (18%) in RPBE. On average rev-vdW-DF2 put the 7 from the gas 0.56 eV (77%) too low, the 5 splittings on the surface 0.29 eV (31%) too low and the 3 recombinations 0.28 eV (22%) too high. In rev-vdW-DF2, 29 differences between them of over 0.2 eV (0.87 on average) were 58% off, and 86% had the right sign. So rev-vdW-DF2 missed our pass mark (0.2 eV and 25%, with differences under 50% off and 85% right in sign). RPBE met it. Trends between faces are barely tested. No measured case had a halogen, a precursor or a large ligand, or was on Mo or a silicide.", "A random 162 steps were searched again on PET-MAD alone, about three times as hard and from another seed. In rev-vdW-DF2 its top was over 0.1 eV lower (about 14% of a typical barrier) in 24, and that much higher in 11. Only 10 of the lower ones were converged saddles that lead to the products, and those were at most 0.5 eV lower.", "As a test of the program alone, VASP made r²SCAN+rVV10 single points on the same structures for 1099 steps of smaller fragments without spin. Its barriers differed from our DFT code's by a mean 0.004 eV (0.6% of their mean size), and by at most 0.03."], "outcome": "The top is a saddle that was converged on DFT's forces, with a negative curvature along its mode. DFT relaxations from its two sides gave the structures before and after it. Those could stop at 0.05 eV/Å, so either may be a shelf and no true minimum.", "top_above_the_reactants_eV": {"rev-vdW-DF2": -0.19, "r²SCAN+rVV10": -0.17, "optB88-vdW": -0.17, "RPBE": -0.02, "range": "0.17 eV, 124% of their mean size (0.02 eV without RPBE)"}, "reaction_energy_eV": {"rev-vdW-DF2": -0.04, "r²SCAN+rVV10": -0.08, "optB88-vdW": 0.01, "RPBE": 0.06, "range": "0.14 eV, of values near zero (0.09 eV without RPBE)", "signs": "differ, but only by RPBE's"}, "rates": {"about": "By transition-state theory, at kT/h over the highest in free energy of the top and the two sides, with no tunnelling, diffusion or count of equivalent paths. Where two fragments meet, a constant is per site, and is to be multiplied by both coverages. The adsorbate's atoms vibrate harmonically on a rigid slab, with imaginary modes and those under 50 cm⁻¹ raised to that, which understates the entropy of what is loosely bound.", "°C": [200, 300, 400], "forward": {"rev-vdW-DF2_zero_point_change_to_the_top_eV": -0.06, "rev-vdW-DF2_prefactor_over_the_top_at_300_°C_per_s": "4.6e+11", "log10_rate_constant_per_s": {"rev-vdW-DF2": [13.0, 13.1, 13.1], "r²SCAN+rVV10": [13.0, 13.1, 13.1], "optB88-vdW": [13.0, 13.1, 13.1], "RPBE": [12.5, 12.3, 12.2], "range": [0.5, 0.8, 0.9], "range_without_RPBE": [0.0, 0.0, 0.0]}}, "backward": {"rev-vdW-DF2_zero_point_change_to_the_top_eV": 0.02, "rev-vdW-DF2_prefactor_over_the_top_at_300_°C_per_s": "3.5e+10", "log10_rate_constant_per_s": {"rev-vdW-DF2": [10.7, 10.9, 11.1], "r²SCAN+rVV10": [10.3, 10.6, 10.8], "optB88-vdW": [11.3, 11.4, 11.5], "RPBE": [11.3, 11.1, 10.9], "range": [1.0, 0.8, 0.7], "range_without_RPBE": [1.0, 0.8, 0.7]}}}, "in_rev-vdW-DF2": {"apart": {"CH3CH2OH*": "O to 1 Pt", "F*": "F to 1 Pt", "CH3CH2O*": "O to 3 Pt", "HF*": "no bond to the slab"}, "along_the_path": {"before": {"eV_against_the_top_on_the_structures_mesh": -0.4, "parting_O8–H9_Å": 1.04, "forming_H9–F10_Å": 1.43, "bonded": "O to 1 Pt; F to 1 Pt"}, "top": {"eV_against_the_top_on_the_structures_mesh": 0.0, "parting_O8–H9_Å": 1.4, "forming_H9–F10_Å": 1.02, "bonded": "O to 1 Pt"}, "after": {"eV_against_the_top_on_the_structures_mesh": -0.01, "parting_O8–H9_Å": 1.45, "forming_H9–F10_Å": 1.01, "bonded": "O to 2 Pt"}}, "at_the_top": {"bonds_to_the_slab_Å": {"O8–Pt(s)": [2.16]}, "own_bonds_Å": {"C1–C5": 1.51, "C5–O8": 1.44}, "bader_charge_e": -0.42, "bader_charges_e": {"C1": 0.02, "C5": 0.46, "O8": -0.97, "F10": -0.71}, "work_function_eV": {"clean": 5.95, "with_it": 5.56}, "d_band_centre_of_the_bonded_atoms_when_clean_eV": -2.18, "largest_move_of_a_slab_atom_Å": 0.14, "wavenumbers_cm-1": "32i 54 76 95 111 129 172 241 286 420 451 776 850 970 990 1065 1100 1208 1249 1314 1352 1399 1421 1433 2204 2747 2920 2937 2995 3017", "structure_Å": "C1 0.00 0.00 3.44; H2 0.50 0.64 2.70; H3 0.76 -0.63 3.92; H4 -0.46 0.64 4.20; C5 -1.07 -0.84 2.77; H6 -1.61 -1.47 3.49; H7 -1.81 -0.19 2.26; O8 -0.50 -1.74 1.80; H9 0.22 -2.84 2.28; F10 0.75 -3.70 2.41; Pt(s) 0.52 -1.01 0.04"}}, "notes": ["In rev-vdW-DF2, r²SCAN+rVV10, optB88-vdW, RPBE the top lies below the reactants or the products, so the barrier is only the rise to the higher of those."], "notes_on_the_results": {"doubts": ["The minimum just before the top, with the reactants side by side, lies 0.59 eV below them apart, so the barrier from there is that much higher."]}, "run_times": ["a search for a fragment's poses with the learned potential PET-MAD (85 atoms): 684 s on 16 vCPUs (AMD EPYC).", "a search for a step's saddles with the learned potential PET-MAD (86 atoms): 1,469 s on 16 vCPUs (Intel Xeon).", "rev-vdW-DF2 search for a saddle and its ends in our DFT code, with the learned potential PET-MAD choosing the steps, 2 runs (86 atoms): 522 to 798 s each on 16 vCPUs (AMD EPYC, Intel Xeon).", "rev-vdW-DF2 relaxation of a slab in our DFT code (76 atoms): 85 s on 16 vCPUs (Intel Xeon).", "rev-vdW-DF2 single point on a slab in our DFT code, with a search for lower electronic states, 3 runs (76 to 86 atoms): 26 to 1,107 s each on 16 vCPUs (AMD EPYC, Intel Xeon).", "r²SCAN+rVV10 single point on a slab in our DFT code, with a search for lower electronic states, 2 runs (76 to 86 atoms): 201 to 574 s each on 16 vCPUs (AMD EPYC, Intel Xeon).", "optB88-vdW single point on a slab in our DFT code, with a search for lower electronic states, 2 runs (76 to 86 atoms): 104 to 106 s each on 16 vCPUs (AMD EPYC, Intel Xeon).", "RPBE single point on a slab in our DFT code, with a search for lower electronic states, 2 runs (76 to 86 atoms): 88 to 206 s each on 16 vCPUs (Intel Xeon).", "searches for saddles and their ends with a learned potential, and not DFT (86 atoms): 28 s on one shared H100.", "rev-vdW-DF2 force constants of an adsorbate by finite differences in our DFT code, 2 runs (86 atoms): 899 to 2,221 s each on 16 vCPUs (Intel Xeon)."]}